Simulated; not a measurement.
{"formula": "La2Te3", "space_group": "Pnma", "property": "refractive index and optical absorption", "method": {"name": "r²SCAN+rVV10 by independent particles, moved to HSE06's gap, without excitons, local fields, phonons or spin–orbit coupling", "program": "dft", "known_error": "In our tests on 54 crystals with direct gaps over 1.2 eV, it missed the refractive index measured below the gap by 3% on average, while Abbe numbers were about a quarter too high, and absorption near the edge was often only half the measured."}, "notes": ["If p, d or f levels of Te form a band edge, spin–orbit coupling mixes them, which can brighten a weak or forbidden transition, though not one that parity forbids. r²SCAN+rVV10 misplaces the f levels of La, so the transitions from or to them are unreliable.", "The remaining notes are on the crystal's structure and ground state.", "The ground state's band edges weren't searched for again with spin–orbit coupling, so its gap with that may be too wide. The ground state's two gaps alone don't show whether spin–orbit coupling has inverted the bands.", "With spin–orbit coupling a gap in r²SCAN+rVV10 is usually too narrow, unless the bands are inverted, so it needn't be nearer the real one than the gap without."], "caution": "Some of these results are doubtful; see the notes after them.", "values": {"refractive_index_at_long_wavelengths": 3.17, "electronic_permittivity": 10.0, "refractive_index_at_589_nm": 3.43, "refractive_index_at_589_nm_by_polarisation": {"along a": 3.39, "along b": 3.41, "along c": 3.5}, "birefringence_at_long_wavelengths": 0.08, "birefringence_at_589_nm": 0.113, "abbe_number": null, "onset_of_direct_absorption_at_1_per_μm_eV": 1.26, "onset_above_band_gap_eV": 0.71, "onset_of_direct_absorption_at_10_per_μm_eV": 1.78, "direct_absorption_at_589_nm_per_μm": 11, "efficiency_of_an_ideal_solar_cell_0.5_μm_thick_by_direct_absorption_percent": 10.3}, "structure": {"cell": {"a": 12.474, "b": 4.524, "c": 12.114}, "sites": [["La", "4c", 0.0126, 0.25, 0.1867], ["La", "4c", 0.1942, 0.25, 0.5023], ["Te", "4c", 0.1211, 0.25, 0.9431], ["Te", "4c", 0.2724, 0.25, 0.2017], ["Te", "4c", 0.4543, 0.25, 0.8753]], "relaxed_in": "r²SCAN+rVV10", "starting_structure": "a calculated one from the Alexandria database"}, "ground_state": {"method": "r²SCAN+rVV10", "program": "dft", "energy_above_hull_meV_per_atom": 0, "magnetic_order": "none"}, "notes_on_the_results": {"notes": ["Every transition is moved up by 0.18 eV, which makes the least direct gap 0.55 eV, as in HSE06. That is also its band gap.", "The transition across r²SCAN+rVV10's least direct gap, at Γ, is forbidden or nearly so: its Kane energy 2|p|²/m is under 0.01 eV. The first transition at that point whose mean Kane energy is 1 eV or more lies 1.22 eV higher.", "Direct absorption that is under 1 per μm, but can still matter in a thick piece, begins at the least direct gap of 0.55 eV.", "The polarisations' onsets lie close together: their spread, from where one reaches 1 per μm to where all do, is 0.05 eV.", "Up to 8 eV, the mean ε₂, smoothed by 0.1 eV, has peaks of 11 at 3.2 eV and 12 at 4.8 eV.", "Light of 589 nm lies above the direct gap, so the index there is the real part of a complex one, which we haven't tested and which can change fast with the wavelength. The mean index rises by 0.4021 from 656 to 486 nm, for an Abbe number of 6.1, which doesn't count, since the crystal absorbs at or near those wavelengths.", "Sunlight (AM1.5G) offers 64.7 mA/cm² above the band gap of 0.55 eV, of which a film 500 nm thick on a mirror, with no reflection at its front, absorbs 40.4. With only the radiative loss of a perfect absorber with that gap, a film's efficiency would be 10.3%.", "Spin–orbit coupling, which is left out, narrows the least direct gap by 0.18 eV, and may move the onsets by as much. A solar cell's efficiency could be far from this one.", "The onsets share the error of HSE06's gap. In our tests on 27 semiconductors to which it gave under 1 eV, HSE06 missed the measured gap by 0.2 eV on average.", "The remaining notes are on the crystal's structure and ground state.", "Learned potentials relaxed some other structures of this formula and put them higher, and DFT didn't calculate them, so one may still be lower.", "In r²SCAN+rVV10, a gap as narrow as this crystal's is often half the real one, or less."]}, "run_times": {"this_property": ["HSE06 single point with band energies (20 atoms, 12 k-points, bands at 2 k-points): 30 s on 32 vCPUs (AMD EPYC).", "r²SCAN+rVV10 single point with independent-particle optics (20 atoms, 48 k-points, 353 bands, k·p interpolation between the k-points): 80 s on 16 vCPUs (AMD EPYC).", "r²SCAN+rVV10 single point with independent-particle optics (20 atoms, 48 k-points, 1 k-point for the optics, 123 empty bands): 44 s on 16 vCPUs (AMD EPYC).", "Together these used 49 vCPU-minutes."]}}